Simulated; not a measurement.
{"material": "amorphous Si₈₄Mg₁₆ oxynitride with 69% N", "nominal_atomic_percent": {"Mg": 6.76, "N": 39.86, "O": 17.91, "Si": 35.47}, "how_its_cells_were_made": "The learned potential PET-MAD-S 1.6 cooled 6 melts of about 100 atoms (starting temperature 3900 to 4100 K) at 85 to 91 K/ps, with its pressure corrected to DFT's, to 45% of their starting temperature, and then to 300 K in a few ps. VASP, in r²SCAN+rVV10 without spin, then relaxed each glass's atoms and volume at 0 K. Springs kept the hot anions from pairing. So fast a quench leaves more disorder than a real glass has, and the composition may really crystallise or unmix.", "cell": "Number 3 of 6. One cell's values scatter about the glass's.", "atoms_in_the_cell": {"Mg": 6, "N": 40, "O": 18, "Si": 36}, "structure": {"method": "A learned potential's quench, last relaxed in r²SCAN+rVV10 by our DFT code.", "cubic_cell_side_angstrom": 10.657, "positions_angstrom": {"Mg": [[4.04, 5.9, 4.23], [8.84, 1.03, 4.02], [2.85, 3.56, 3.43], [1.92, 7.98, 6.27], [2.53, 8.77, 9.12], [5.57, 0.41, 7.08]], "N": [[1.12, 2.19, 7.33], [2.04, 6.63, 4.51], [3.29, 9.52, 0.23], [2.77, 1.58, 5.05], [10.22, 5.12, 4.53], [9.6, 7.12, 0.6], [7.85, 8.39, 9.48], [3.4, 4.05, 0.28], [5.71, 3.84, 9.35], [0.64, 5.3, 0.73], [2.19, 9.13, 4.37], [5.84, 2.59, 0.82], [1.57, 7.89, 1.84], [5.62, 1.83, 5.69], [9.87, 2.36, 5.17], [7.99, 7.12, 4.89], [8.33, 1.23, 10.28], [9.91, 0.61, 7.64], [4.29, 8.51, 2.65], [5.29, 10.15, 8.99], [5.93, 5.25, 1.07], [6.42, 8.23, 7.43], [4.84, 7.56, 5.32], [1.48, 10.57, 9.31], [8.95, 10.05, 5.2], [9.97, 5.47, 9.03], [6.98, 7.85, 1.45], [8.31, 4.36, 10.49], [0.96, 3.05, 2.9], [7.6, 1.16, 2.47], [1.58, 3.98, 5.34], [1.0, 6.36, 6.95], [5.73, 10.41, 1.21], [4.23, 10.23, 5.22], [8.89, 2.91, 7.97], [7.52, 5.71, 8.17], [7.55, 0.09, 7.77], [10.2, 7.75, 3.98], [9.14, 8.3, 7.04], [3.79, 1.31, 10.3]], "O": [[5.96, 6.38, 3.44], [3.77, 6.89, 0.54], [1.8, 4.7, 9.02], [3.5, 5.23, 2.54], [6.43, 9.05, 3.77], [3.45, 8.3, 7.47], [10.0, 1.22, 1.86], [1.26, 7.27, 9.66], [4.37, 4.03, 4.66], [0.94, 2.75, 0.14], [8.32, 5.7, 2.59], [1.8, 0.79, 1.46], [1.59, 10.23, 6.66], [6.09, 4.29, 6.64], [4.78, 6.14, 7.85], [3.69, 3.2, 7.03], [4.78, 1.46, 3.07], [8.88, 9.7, 1.1]], "Si": [[4.86, 7.59, 7.1], [1.24, 7.82, 3.59], [2.3, 2.79, 6.28], [8.65, 4.48, 8.71], [5.0, 3.35, 5.97], [9.18, 6.27, 3.9], [2.48, 10.57, 5.3], [9.65, 5.43, 0.09], [9.14, 8.38, 5.23], [3.21, 8.22, 1.35], [6.42, 7.56, 4.51], [1.71, 4.18, 10.57], [8.88, 10.05, 6.89], [5.94, 9.01, 2.18], [3.97, 8.8, 4.31], [6.85, 6.25, 2.06], [0.67, 7.04, 0.63], [10.07, 2.27, 6.82], [4.51, 1.19, 4.64], [7.91, 7.41, 7.99], [5.94, 5.0, 8.08], [0.85, 5.95, 8.54], [0.72, 2.02, 1.64], [6.04, 1.33, 1.96], [8.61, 0.69, 1.15], [8.37, 8.32, 0.46], [6.67, 3.96, 0.18], [0.18, 3.48, 4.33], [4.73, 10.5, 10.49], [2.36, 0.39, 10.65], [4.17, 5.37, 1.11], [4.52, 2.86, 10.37], [6.75, 9.44, 8.67], [1.03, 5.6, 5.44], [8.54, 1.3, 8.7], [0.99, 0.57, 7.9]]}}, "density": {"method": "The volume that VASP's r²SCAN+rVV10 gave after the learned potential's quench.", "known_error": "It was 4% from the measured density (root mean square) in 45 oxide glasses and dense films.", "g_per_cm3": 2.75}, "thermal_conductivity": {"method": "Calculated by the harmonic theory of Allen and Feldman, in r²SCAN+rVV10 without spin, by our plane-wave PAW DFT code. That relaxed the cell's atoms again at its volume, to 0.003 eV/Å, and found its force constants by perturbation theory, at 500 eV and Γ. They were interpolated to 4×4×4 wavevectors, with the long-ranged forces of the Born charges. A mode's diffusivity sums its couplings to the others by the heat flux, and we gave that sum's delta function a Gaussian's standard deviation of 1.7 meV, which is four spacings of the lower half of the modes. The modes have Bose–Einstein statistics, and the structure is frozen at every temperature. Anharmonicity, the long free paths of sound waves, any electrons' heat and a film's interfaces are left out.", "known_error": "It usually reads low, and it failed its check on films. For about 55 bulk oxide glasses at room temperature, it gave a median 0.8 of the measured value, and 0.65 to 1.1 for eight in ten. About a quarter of those were measured as diffusivities, which we multiplied by our own heat capacities. For 19 oxide and nitride films the median was 0.8 too, but that range was 0.5 to 1.6, and it predicted the changes between one laboratory's films no better than assuming none. In–Zn and In–Ga–Zn oxides read 0.45 to 0.75, and no oxide of Hf or Zr could be checked. Other temperatures are nearly unchecked, and the cold values can be much lower still, as Si₃N₄'s was at 100 K.", "at_300_k_w_per_m_k": 1.2, "along_x_y_and_z_at_300_k_w_per_m_k": [1.17, 1.26, 1.15], "by_temperature_w_per_m_k": {"100 K": 0.458, "150 K": 0.723, "200 K": 0.926, "250 K": 1.08, "300 K": 1.2, "400 K": 1.35, "500 K": 1.45, "600 K": 1.51}}, "dielectric_response": {"method": "Perturbation theory in r²SCAN+rVV10 by our DFT code, on a shifted 2×2×2 mesh, with the ions' part from the harmonic modes at Γ. One soft mode can dominate that part in a cell.", "known_error": "These weren't themselves checked against measurements. In 356 oxide cells both constants were a median 2% above those of a method in VASP, whose static constant erred by about 25% against measured oxides. That one was 1.6 to 1.8 times too high for five of nine films with much La or Zr, and only 0.4 to 0.6 of the four highest measured constants, those of Nb₂O₅, SrTa₂O₆, LaLuO₃ and a bismuth borate.", "electronic_dielectric_constant": 3.36, "static_dielectric_constant": 6.98, "mean_born_charges_e": {"Mg": 2.07, "N": -2.28, "O": -1.9, "Si": 3.14}}, "run_times": ["r²SCAN+rVV10 relaxation, perturbation theory with a field and Allen–Feldman sums in our DFT code (100 atoms): 443 s on 16 vCPUs (AMD EPYC)."]}